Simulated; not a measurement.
{"formula": "SiSe2", "space_group": "P2_1/c", "property": "point defect", "of": {"defect": "Al on Si's site", "site": ["Si", "4e", 0.3649, 0.1951, 0.3578]}, "method": {"name": "DD-RSH-CAM supercell at one k-point, with the atoms held where r²SCAN+rVV10 left them after a search in PBEsol, and corrected for its size", "program": "VASP 6.6.1, with our DFT code for the band gap and the permittivities, and pydefect 0.10.1 for the correction", "known_error": "Four deep acceptors' levels were 0.4 to 1.2 eV deeper than measured."}, "notes": ["Only the nearest neighbours are listed, so longer bonds may be left out.", "The exact exchange is cut off at 7.8 Å, the radius of a sphere of the supercell's volume, but the nearest images lie only 9.6 Å apart. So electrons partly exchange with their own copies, which lowers the valence band, and can put a level in DD-RSH-CAM too high in the gap by some tenths of an eV.", "The remaining notes are on the crystal's structure and ground state.", "The gap in r²SCAN+rVV10 is typically 20 to 30% too narrow, by our tests."], "caution": "Some of these results are doubtful; see the notes after them.", "values": {"host_band_gap_eV": 3.86, "stable_charges": [0, -1], "further_charges_may_be_stable": true, "transition_levels": [{"charges": "0/-1", "above_valence_band_eV": 0.99, "below_conduction_band_eV": 2.87}]}, "structure": {"cell": {"a": 6.302, "b": 16.984, "c": 6.173, "beta": 100.23}, "sites": [["Si", "4e", 0.1231, 0.0644, 0.1221], ["Si", "4e", 0.3649, 0.1951, 0.3578], ["Se", "4e", 0.0084, 0.0488, 0.7524], ["Se", "4e", -0.0024, 0.6809, 0.2584], ["Se", "4e", 0.4929, 0.1918, 0.7288], ["Se", "4e", 0.4856, 0.0778, 0.2434]], "relaxed_in": "r²SCAN+rVV10", "starting_structure": "a calculated one from the Materials Cloud three-dimensional crystals database, as copied in the data set Massive Atomic Diversity"}, "ground_state": {"method": "r²SCAN+rVV10", "program": "our DFT code", "energy_above_hull_meV_per_atom": 0, "magnetic_order": "none"}, "notes_on_the_results": {"notes": ["Charges from +1 to −1 were calculated, in a supercell of 72 atoms whose images lie 9.6 Å apart. There, at one mean-value k-point, away from Γ, VASP relaxed nine defect structures with PBEsol, and then, with r²SCAN+rVV10, the best at each charge that the defect held. A relaxation stops, often at its first step in the second functional, once it is predicted to gain under 4 meV more in the first or 8 meV in the second, and that gain is counted. One that runs out of steps may have up to 50 meV left. The size correction (after Kumagai and Oba) uses a static permittivity of 5.0 to 7.2 by axis. Of two sites it is on the one that is lowest at a charge of −1, by 0.06 eV in PBEsol. Its other charges were started only there, and on another site its levels may differ.", "VASP then ran DD-RSH-CAM on three of the defect's structures and on the perfect cell, with the atoms held. Those are the states that were stable in r²SCAN or might become so, and the hybrid hasn't tested any other charge. The valence-band top is the perfect cell's highest level, moved by r²SCAN's step from its k-point to the true top, and the gap of 3.9 eV is DD-RSH-CAM's by our DFT code. DD-RSH-CAM's share of exact exchange falls from 100% at short range to 20% at long range, which is the inverse of the crystal's electronic permittivity, and is half way between at 0.4 Å.", "As the Fermi level rises through the gap, the defect's charge goes from 0 to −1. (0/−1) lies 0.99 eV above the valence-band top and 2.87 eV below the conduction-band bottom. No positive state was found to be stable in the gap (but no starting structure put a second hole into the first one's distortion).", "Counting from the valence-band top, the study from r²SCAN+rVV10's energies, in HSE06's gap of 3.2 eV, has (0/−1) at 0.88 eV. That puts (0/−1) 2.37 eV below HSE06's conduction-band bottom. That study's energy at a charge of 0 isn't plain r²SCAN's, whose self-interaction tends to spread a carrier. The trapped hole's energy is taken from its orbital, as calculated in the same structure without that carrier.", "At a charge of −1, it has 4 Se at 2.39 Å, where Si had 4 Se at 2.29 Å. At a charge of 0, with one unpaired electron and 59% of the atoms' spin on one Se, it has 4 Se at 2.36 to 2.48 Å, where Si had 4 Se at 2.29 Å.", "With self-interaction taken out, the study in r²SCAN traps a hole 0.88 eV from the valence-band top, at a charge of 0. Methods can differ by half an eV or more on such a carrier, even on one structure."]}, "run_times": {"this_property": ["Our DFT code, r²SCAN DFPT permittivity and Born charges with their ground state (24 atoms, 30 k-points, further k-points of its own for the field's response): 68 s on 16 vCPUs (AMD EPYC).", "Our DFT code, RPA@r²SCAN dielectric matrix at one q-point with its ground state (24 atoms, 2 k-points, 2,713 empty bands, 100 eV screening cutoff): 3.1 min on 16 vCPUs (AMD EPYC).", "Our DFT code, DD-RSH-CAM single point (24 atoms, 16 k-points): 2.4 min on 32 vCPUs (AMD EPYC).", "Our DFT code, DD-RSH-CAM's screened stand-in single point with band energies (24 atoms, 16 k-points, bands at 2 k-points): 4.0 min on 32 vCPUs (AMD EPYC).", "Our DFT code, r²SCAN single point, 2 runs (24 atoms): 21 s (16 k-points) and 58 s (64 k-points) on 4 vCPUs (Intel Xeon 6975P-C).", "Our DFT code, r²SCAN single point with band energies, 4 runs (24 atoms): from 17 s (30 k-points, bands at 4 k-points) to 80 s (16 k-points, bands at 30 k-points) on 4 vCPUs, summing to 3.1 min.", "Our DFT code, HSE06 single point with band energies (24 atoms, 16 k-points, bands at 2 k-points): 3.0 min on 32 vCPUs (AMD EPYC).", "Our DFT code, r²SCAN DFPT Γ-point phonons, permittivity and Born charges with their ground state (24 atoms, 30 k-points, further k-points of its own for the field's response): 8 s on one H100 GPU.", "pydefect, finite-size charge corrections, 16 runs: 2 to 4 s each on 4 vCPUs (AMD EPYC), summing to 39 s.", "Its runs, timed or not, include those on the perfect crystal, and the semilocal search for the defect's structures."]}}